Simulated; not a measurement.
{"formula": "HfAl3", "space_group": "I4/mmm", "property": "cell", "units": {"volume": "Å³ per atom", "a": "Å", "c": "Å"}, "notes": ["A calculated cell leaves out zero-point and thermal expansion, unless its method names them.", "The starting structure is a calculated one from the Materials Project, with 8 atoms in the primitive cell.", "A method without structure_from relaxed the crystal itself. Its time sums all of its runs on this crystal, with any search of magnetic orders. A method with structure_from starts from that ground state, whose runs its time leaves out, and so does one with relaxed_again_from, which then relaxes the crystal by its own method. Runs on elements and free atoms, which many crystals share, are mostly left out too. Machines differ, so like runs' times can differ severalfold. K-points are counted before symmetry."], "calculated": {"learned potentials": [{"method": "MACE-MPA-0 (a learned potential that was trained on PBE), at its own relaxed structure and not DFT's", "program": "UPET 0.3.1; MACE 0.3.16; ASE 3.30", "calculation": "a look by learned potentials", "values": {"volume": 16.92}, "vCPU_hours": 0.27, "longest_run": "The learned potentials MACE-MPA-0, PET-MAD, PET-OMat and PET-OMATPES, relaxation in each (10 atoms): 32 s on 4 vCPUs (AMD EPYC)", "time_is_shared_with": ["PET-MAD", "PET-OMATPES", "PET-OMat"]}, {"method": "PET-MAD (a learned potential that was trained on r²SCAN), at its own relaxed structure and not DFT's", "program": "UPET 0.3.1; MACE 0.3.16; ASE 3.30", "calculation": "a look by learned potentials", "values": {"volume": 16.85}, "vCPU_hours": 0.27, "longest_run": "The learned potentials MACE-MPA-0, PET-MAD, PET-OMat and PET-OMATPES, relaxation in each (10 atoms): 32 s on 4 vCPUs (AMD EPYC)", "time_is_shared_with": ["PET-OMATPES", "PET-OMat", "MACE-MPA-0"]}, {"method": "PET-OMat (a learned potential that was trained on PBE), at its own relaxed structure and not DFT's", "program": "UPET 0.3.1; MACE 0.3.16; ASE 3.30", "calculation": "a look by learned potentials", "values": {"volume": 17.16}, "vCPU_hours": 0.27, "longest_run": "The learned potentials MACE-MPA-0, PET-MAD, PET-OMat and PET-OMATPES, relaxation in each (10 atoms): 32 s on 4 vCPUs (AMD EPYC)", "time_is_shared_with": ["PET-MAD", "PET-OMATPES", "MACE-MPA-0"]}, {"method": "PET-OMATPES (a learned potential that was trained on r²SCAN), at its own relaxed structure and not DFT's", "program": "UPET 0.3.1; MACE 0.3.16; ASE 3.30", "calculation": "a look by learned potentials", "values": {"volume": 16.82}, "vCPU_hours": 0.27, "longest_run": "The learned potentials MACE-MPA-0, PET-MAD, PET-OMat and PET-OMATPES, relaxation in each (10 atoms): 32 s on 4 vCPUs (AMD EPYC)", "time_is_shared_with": ["PET-MAD", "PET-OMat", "MACE-MPA-0"]}], "the local density approximation": [{"method": "LDA", "program": "our DFT code", "values": {"volume": 16.3, "a": 3.929, "c": 16.893}, "vCPU_hours": 0.041, "longest_run": "Our DFT code, LDA relaxation (8 atoms, 400 k-points, 6 steps): 7 s on 4 vCPUs (AMD EPYC)"}], "GGAs": [{"method": "AM05", "program": "VASP 6.6.1", "values": {"volume": 16.75, "a": 3.967, "c": 17.024}}, {"method": "BLYP", "program": "our DFT code", "values": {"volume": 17.76, "a": 4.037, "c": 17.433}, "vCPU_hours": 0.042, "longest_run": "Our DFT code, BLYP single point with band energies (8 atoms, 400 k-points, bands at 157 k-points): 8 s on 4 vCPUs (AMD EPYC)"}, {"method": "PBE", "program": "VASP 6.6.1", "values": {"volume": 17.21, "a": 4.002, "c": 17.194}}, {"method": "PBE", "program": "our DFT code", "values": {"volume": 17.19, "a": 3.999, "c": 17.199}, "vCPU_hours": 0.04, "longest_run": "Our DFT code, PBE single point with band energies (8 atoms, 400 k-points, bands at 157 k-points): 8 s on 4 vCPUs (AMD EPYC)"}, {"method": "PBEsol", "program": "our DFT code", "values": {"volume": 16.75, "a": 3.966, "c": 17.043}, "vCPU_hours": 0.04, "longest_run": "Our DFT code, PBEsol relaxation (8 atoms, 400 k-points, 5 steps): 7 s on 4 vCPUs (AMD EPYC)"}, {"method": "PBEsol", "program": "VASP 6.6.1", "values": {"volume": 16.79, "a": 3.97, "c": 17.047}}, {"method": "revPBE", "program": "our DFT code", "values": {"volume": 17.46, "a": 4.02, "c": 17.287}, "vCPU_hours": 0.042, "longest_run": "Our DFT code, revPBE single point with band energies (8 atoms, 400 k-points, bands at 157 k-points): 8 s on 4 vCPUs (AMD EPYC)"}, {"method": "RPBE", "program": "our DFT code", "values": {"volume": 17.55, "a": 4.027, "c": 17.317}, "vCPU_hours": 0.041, "longest_run": "Our DFT code, RPBE single point with band energies (8 atoms, 400 k-points, bands at 157 k-points): 8 s on 4 vCPUs (AMD EPYC)"}], "GGAs with dispersion forces": [{"method": "BEEF-vdW", "program": "VASP 6.6.1", "values": {"volume": 17.13, "a": 3.996, "c": 17.163}}, {"method": "optB86b-vdW", "program": "VASP 6.6.1", "values": {"volume": 17.0, "a": 3.985, "c": 17.129}}, {"method": "optB88-vdW", "program": "VASP 6.6.1", "values": {"volume": 17.17, "a": 3.996, "c": 17.204}}, {"method": "PBE+D3", "program": "our DFT code", "values": {"volume": 16.59, "a": 3.954, "c": 16.983}, "vCPU_hours": 0.04, "longest_run": "Our DFT code, PBE+D3 single point with band energies (8 atoms, 400 k-points, bands at 157 k-points): 7 s on 4 vCPUs (AMD EPYC)"}, {"method": "rev-vdW-DF2", "program": "VASP 6.6.1", "values": {"volume": 17.01, "a": 3.986, "c": 17.138}}, {"method": "revPBE+D3", "program": "our DFT code", "values": {"volume": 16.35, "a": 3.935, "c": 16.887}, "vCPU_hours": 0.042, "longest_run": "Our DFT code, revPBE+D3 relaxation (8 atoms, 400 k-points, 6 steps): 7 s on 4 vCPUs (AMD EPYC)"}, {"method": "rVV10", "program": "VASP 6.6.1", "values": {"volume": 17.21, "a": 4.001, "c": 17.195}}, {"method": "vdW-DF-cx", "program": "VASP 6.6.1", "values": {"volume": 16.92, "a": 3.979, "c": 17.092}}, {"method": "vdW-DF2", "program": "VASP 6.6.1", "values": {"volume": 17.74, "a": 4.038, "c": 17.409}}, {"method": "vdW-DF3-opt2", "program": "VASP 6.6.1", "values": {"volume": 16.96, "a": 3.981, "c": 17.119}}], "meta-GGAs": [{"method": "LAK", "program": "VASP 6.6.1", "values": {"volume": 17.13, "a": 3.997, "c": 17.157}}, {"method": "MS2", "program": "VASP 6.6.1", "values": {"volume": 16.75, "a": 3.966, "c": 17.038}}, {"method": "OFR2", "program": "VASP 6.6.1", "values": {"volume": 16.73, "a": 3.966, "c": 17.016}}, {"method": "revTPSS", "program": "VASP 6.6.1", "values": {"volume": 16.78, "a": 3.969, "c": 17.038}}, {"method": "r²SCAN", "program": "our DFT code", "values": {"volume": 16.85, "a": 3.974, "c": 17.07}, "vCPU_hours": 0.081, "longest_run": "Our DFT code, r²SCAN relaxation (8 atoms, 400 k-points, 5 steps): 15 s on 4 vCPUs (Intel Xeon Platinum 8488C)"}, {"method": "r²SCAN", "program": "VASP 6.6.1", "values": {"volume": 16.83, "a": 3.973, "c": 17.054}}, {"method": "r²SCAN", "program": "ABINIT 10.8.3", "values": {"volume": 16.91, "a": 3.979, "c": 17.09}}, {"method": "r²SCAN+D3", "program": "our DFT code", "values": {"volume": 16.6, "a": 3.955, "c": 16.975}, "vCPU_hours": 0.058, "longest_run": "Our DFT code, r²SCAN+D3 single point with band energies (8 atoms, 400 k-points, bands at 157 k-points): 9 s on 4 vCPUs (AMD EPYC)"}, {"method": "r²SCAN+D4", "program": "our DFT code", "values": {"volume": 16.72, "a": 3.964, "c": 17.023}, "vCPU_hours": 0.066, "longest_run": "Our DFT code, r²SCAN+D4 single point with band energies (8 atoms, 400 k-points, bands at 157 k-points): 9 s on 4 vCPUs (AMD EPYC)"}, {"method": "r²SCAN+rVV10", "program": "our DFT code", "values": {"volume": 16.77, "a": 3.968, "c": 17.041}, "vCPU_hours": 0.11, "longest_run": "Our DFT code, r²SCAN+rVV10 relaxation (8 atoms, 400 k-points, 5 steps): 9 s on 16 vCPUs (AMD EPYC)"}, {"method": "r²SCAN-L", "program": "VASP 6.6.1", "values": {"volume": 16.79, "a": 3.971, "c": 17.04}}, {"method": "SCAN", "program": "VASP 6.6.1", "values": {"volume": 16.68, "a": 3.961, "c": 17.008}}], "hybrid functionals": [{"method": "B3LYP", "program": "our DFT code", "values": {"volume": 17.35, "a": 4.008, "c": 17.279}, "vCPU_hours": 0.64, "longest_run": "Our DFT code, B3LYP relaxation (8 atoms, 147 k-points, 6 steps): 2.1 min on 16 vCPUs (AMD EPYC)"}, {"method": "HSE06", "program": "our DFT code", "values": {"volume": 17.0, "a": 3.983, "c": 17.145}, "vCPU_hours": 0.93, "longest_run": "Our DFT code, HSE06 relaxation (8 atoms, 147 k-points, 6 steps): 3.1 min on 16 vCPUs (AMD EPYC)"}, {"method": "HSE06", "program": "VASP 6.6.1", "values": {"volume": 16.91, "a": 3.976, "c": 17.117}}, {"method": "HSE06+D3", "program": "our DFT code", "values": {"volume": 16.22, "a": 3.923, "c": 16.862}, "vCPU_hours": 0.75, "longest_run": "Our DFT code, HSE06+D3 relaxation (8 atoms, 147 k-points, 6 steps): 2.5 min on 16 vCPUs (AMD EPYC)"}, {"method": "HSEsol", "program": "our DFT code", "values": {"volume": 16.69, "a": 3.959, "c": 17.039}, "vCPU_hours": 2.1, "longest_run": "Our DFT code, HSEsol relaxation (8 atoms, 147 k-points, 6 steps): 7.7 min on 16 vCPUs (Intel Xeon)"}, {"method": "PBE0", "program": "our DFT code", "values": {"volume": 16.96, "a": 3.981, "c": 17.117}, "vCPU_hours": 1.0, "longest_run": "Our DFT code, PBE0 relaxation (8 atoms, 147 k-points, 5 steps): 3.5 min on 16 vCPUs (Intel Xeon)"}, {"method": "r²SCAN0", "program": "our DFT code", "values": {"volume": 16.79, "a": 3.969, "c": 17.046}, "vCPU_hours": 1.7, "longest_run": "Our DFT code, r²SCAN0 relaxation (8 atoms, 147 k-points, 4 steps): 6.1 min on 16 vCPUs (Intel Xeon)"}, {"method": "r²SCANh", "program": "our DFT code", "values": {"volume": 16.82, "a": 3.972, "c": 17.059}, "vCPU_hours": 1.2, "longest_run": "Our DFT code, r²SCANh relaxation (8 atoms, 147 k-points, 4 steps): 4.2 min on 16 vCPUs (Intel Xeon)"}]}}